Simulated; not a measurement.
{"formula": "La2MgPtO6", "space_group": "R-3", "property": "Bader charges", "method": {"name": "r²SCAN, with Bader's analysis of the density", "program": "our DFT code", "known_error": "In our tests on over 100 crystals, our DFT code's and VASP's mean charges of an element differed by 0.01 e in the median, and by about 0.3 e at most, in perchlorates, where our DFT code's match a calculation with all the electrons."}, "notes": ["A Bader charge is not an oxidation state: in a salt it's usually smaller, and in an alloy it also counts how the atoms share the space.", "Our own script averages the atoms' charges, and gives any maximum of the density on a bond between two like atoms of a non-metal or metalloid to those atoms.", "The values leave out spin–orbit coupling.", "The remaining notes are on the crystal's structure and ground state.", "In our tests on compounds of Rh, Ir, Pd, Pt or Au with oxygen or a halogen, the gap in r²SCAN was typically 30 to 50% narrower than HSE06's, which may itself be too wide."], "structure": {"cell": {"a": 5.666, "c": 13.361}, "sites": [["La", "6c", 0, 0, 0.2508], ["Mg", "3a", 0, 0, 0], ["Pt", "3b", 0, 0, 0.5], ["O", "18f", 0.0028, 0.4247, 0.2496]], "relaxed_in": "r²SCAN", "starting_structure": "a calculated one from the Alexandria database"}, "values": {"mean_charges_e": {"La": 2.15, "Mg": 1.76, "Pt": 1.56, "O": -1.27}, "mean_basin_volumes_Å3": {"La": 17.7, "Mg": 4.3, "Pt": 11.8, "O": 12.0}}, "ground_state": {"method": "r²SCAN", "program": "our DFT code", "energy_above_hull_meV_per_atom": 8, "magnetic_order": "none"}, "notes_on_the_results": {"notes": ["The remaining notes are on the crystal's structure and ground state.", "The crystal lies 8 meV per atom above another structure of this formula, one built by analogy with a form of Pr₂MgPtO₆, in space group P2_1/c."]}, "run_times": {"this_property": ["Our DFT code, r²SCAN single point with Bader charges (10 atoms, 7×7×7 k-mesh): 12 s on 4 vCPUs (AMD EPYC)."]}}